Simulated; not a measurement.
{"formula": "Ca2BiH", "space_group": "P4/nmm", "property": "orbital make-up of the electronic states", "method": {"name": "r²SCAN, with Löwdin's projections of the states", "program": "our DFT code", "known_error": "In our tests on 61 crystals, our DFT code and VASP agreed within 0.05 eV on a centre and 1 point on a share nine times in ten, but another choice of orbitals often changes a share by 10 to 60% of itself, and typically moves a centre by 0.1 eV, or by 0.3 for an early metal's d and 0.7 for a metal's p."}, "notes": ["Our DFT code projects the states on free atoms' orbitals, made orthogonal by Löwdin's method, and our own script averages over energy, so counts and shares are approximate.", "A shell's centre is the mean energy of the middle 80% of its filled states, over all its element's atoms, and its marks are the means around their 10% and 90% points. Its count includes its share of the bonds, so a formally empty shell has one too.", "Energies are from the valence-band top, and states are counted down to −12 eV, or −17 for Bi 6s and Bi 6p. A shell may have gaps between its marks, so its centre is a mean and needn't be a level. Weight in a distant band can pull a mark far out, and the centre too.", "The shares of the highest filled and the lowest empty state are means over any states that are degenerate with them. Those within 0.3 eV can differ, since a flatter band nearby can outweigh that state.", "The rest of the states lies in shells that aren't named, such as most elements' outer s, or in no orbital, as between the atoms. Most metals' empty p shells aren't projected on, so their neighbours' counts and shares take in part of that weight.", "The empty d shell of Ca is projected on for the shares, and not for the counts.", "The d shell of Ca is wide enough to take in part of the neighbours' states, so its weight in the filled states can be too high.", "These states are calculated without spin–orbit coupling, which would split Bi 6p, and could mix or swap the make-up of the band edges.", "The remaining notes are on the crystal's structure and ground state.", "Without spin–orbit coupling, the gap in r²SCAN of a compound of Pb, Bi or Po can be far wider than the real one, as it is in PbTe and Bi₂Te₃.", "With spin–orbit coupling a gap in r²SCAN is usually too narrow, so it needn't be nearer the real one than the gap without."], "structure": {"origin_choice": 2, "cell": {"a": 4.656, "c": 8.762}, "sites": [["Ca", "2a", 0.75, 0.25, 0], ["Ca", "2c", 0.25, 0.25, 0.3477], ["Bi", "2c", 0.25, 0.25, 0.7204], ["H", "2c", 0.25, 0.25, 0.0848]], "relaxed_in": "r²SCAN", "starting_structure": "a calculated one, made by putting other elements into a structure from the Materials Project or the Crystallography Open Database and relaxing it with the learned potential PET-OMat"}, "values": {"filled_shells": {"Bi 6s": {"electrons_per_atom": 1.8, "centre_eV": -10.24, "lower_mark_eV": -10.5, "upper_mark_eV": -9.5}, "Bi 6p": {"electrons_per_atom": 4.9, "centre_eV": -1.6, "lower_mark_eV": -2.7, "upper_mark_eV": -0.8}, "H 1s": {"electrons_per_atom": 1.6, "centre_eV": -4.56, "lower_mark_eV": -5.3, "upper_mark_eV": -1.8}}, "shares_within_0.3_eV_of_the_valence_band_top_percent": {"Bi 6p": 67, "Ca 3d": 16, "H 1s": 14, "the rest": 3}, "shares_within_0.3_eV_of_the_conduction_band_bottom_percent": {"Ca 3d": 73, "Bi 6p": 9, "the rest": 18}, "shares_of_the_highest_filled_state_percent": {"Bi 6p": 68, "H 1s": 18, "Ca 3d": 12, "the rest": 2}, "shares_of_the_lowest_empty_state_percent": {"Ca 3d": 72, "Bi 6p": 9, "the rest": 19}}, "ground_state": {"method": "r²SCAN", "program": "our DFT code", "energy_above_hull_meV_per_atom": 0, "magnetic_order": "none"}, "run_times": {"this_property": ["Our DFT code, r²SCAN single point with density of states, 2 runs (8 atoms, 196 k-points, 1,008-point k-mesh for the density of states): 8 to 10 s each on 16 vCPUs (Intel Xeon).", "Of these, the runs added for the analysis of the shells (methods run: r²SCAN) used 2.1 vCPU-minutes.", "Of these, the runs added for the analysis of the band edges (methods run: r²SCAN) used 2.7 vCPU-minutes.", "A calculation may also rest on runs that weren't added for it."]}}